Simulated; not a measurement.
{"material": "amorphous Ta₃₉Hf₃₁Ti₂₁Zr₉ oxide", "family": "amorphous high-κ oxides", "design": {"base": "Ta", "second": "Zr", "second_percent": 9, "third": "Hf", "third_percent": 31, "fourth": "Ti", "fourth_percent": 21, "nitrogen": 0}, "nominal_atomic_percent": {"Hf": 9.7, "O": 68.7, "Ta": 12.21, "Ti": 6.57, "Zr": 2.82}, "method": "One cell of this glass, which learned potentials quenched from the melt and DFT then relaxed. One cell's values scatter about the glass's. Springs kept the hot anions from pairing. So fast a quench leaves more disorder than a real glass has, and the composition may really crystallise or unmix. VASP then calculated the cells in r²SCAN+rVV10 at one k-point, without spin. A cell counts as relaxed if no force is over 0.15 eV/Å. A learned potential proposes how the ions follow a strain or a field, and directions in which it slides are pinned. That can leave one cell's modulus a fifth too high. The moduli are Voigt's averages, an upper bound. Neighbours are counted within 1.32 times the cation's usual distance to its three nearest anions, and their means are over the cations. The mean bond length averages each kind of bond's median. The formation energy is from the elements' crystals and molecules, whose runs had their own cutoff and k-meshes, with no correction. The electrons' responses are plain r²SCAN's. The spectrum is of independent electrons on a finer mesh, with the empty bands raised by HSE06's shift. Tauc's line is fitted where α is 30,000 to 200,000 per cm, and no gap is given where it ends well below the cells' lowest transitions. The index is at 633 nm, from ε∞ in a finite field, with that spectrum's dispersion.", "check_against_measurements": {"summary": "Against measurements on dense films and bulk glasses of oxides and oxynitrides, this method's mean error, and its root-mean-square error in a change, were: density 1% low and 5% (45 cases); Young's modulus 18% low and 21% (29 cases); index 1% high and 3% (34 cases); dielectric constant κ 3% low and 37% (76 cases); Tauc gap 13% low and 23% (31 cases, and 1 with no value). Over amorphous materials of all sorts, they were 1% high and 2% for 50 bond lengths, and 1% high and 13% for 53 coordination numbers. No formation energy or thermal conductivity was compared.", "properties": {"density": {"bar": "met", "least_change_taken_as_resolved": "12%"}, "Young's modulus": {"bar": "missed, with an error in a change of 21% (23% among films), against a bar of 11% and 64% for predicting no change", "least_change_taken_as_resolved": "26%"}, "refractive index": {"bar": "missed, with an error in a change of 4.1% among films, against a bar of 3.5% and 19% for predicting no change", "least_change_taken_as_resolved": "7%"}, "dielectric constant κ": {"bar": "missed, with an error in a change of 37% (45% among films), against a bar of 15% and 90% for predicting no change", "least_change_taken_as_resolved": "57%"}, "Tauc gap": {"bar": "missed, with an error in a change of 23%, against a bar of 9% and 39% for predicting no change", "least_change_taken_as_resolved": "26%"}, "mean bond length": {"bar": "missed, with an error in a change of 2.7% among films, against a bar of 2% and 22% for predicting no change", "least_change_taken_as_resolved": "4%"}, "mean coordination number": {"bar": "missed, with an error in a change of 13% (15% among films), against a bar of 10% and 69% for predicting no change", "least_change_taken_as_resolved": "17%"}}}, "atoms_in_the_cell": {"Hf": 10, "O": 68, "Ta": 12, "Ti": 6, "Zr": 3}, "density_g_per_cm3": 7.165, "youngs_modulus_gpa": 114.737, "mean_coordination": 5.806, "mean_bond_length_angstrom": 2.003, "formation_energy_ev_per_atom": -3.355, "static_dielectric_constant": 18.606, "refractive_index": 2.123, "tauc_gap_ev": 4.608, "bulk_modulus_gpa": 102.144, "shear_modulus_gpa": 43.7, "electronic_dielectric_constant": 4.335, "hse06_gap_between_levels_at_gamma_ev": 4.622, "failures": [], "structure_from_the_learned_potential": {"cubic_cell_side_angstrom": 10.929, "positions_angstrom": {"Hf": [[0.119, 1.471, 3.999], [3.279, 8.54, 4.114], [6.269, 4.123, 10.53], [2.058, 4.849, 4.795], [3.612, 3.407, 7.867], [6.316, 0.245, 2.659], [2.704, 3.706, 0.137], [9.326, 2.774, 8.927], [0.65, 5.084, 8.053], [1.316, 0.808, 9.829]], "O": [[5.695, 5.961, 0.357], [10.751, 7.972, 0.866], [0.709, 6.069, 3.484], [8.049, 1.165, 2.334], [10.511, 10.879, 2.828], [6.018, 0.179, 6.357], [9.553, 9.448, 7.983], [1.934, 6.66, 7.942], [5.782, 4.943, 3.144], [1.626, 8.635, 9.687], [3.443, 4.977, 1.807], [2.061, 10.831, 8.104], [10.482, 2.415, 2.183], [10.349, 3.587, 7.289], [1.304, 8.449, 4.94], [9.401, 2.056, 5.088], [2.371, 4.416, 6.69], [2.886, 10.836, 0.193], [2.2, 9.572, 2.462], [0.428, 0.555, 5.943], [5.613, 2.847, 7.11], [7.012, 9.575, 3.59], [5.969, 1.945, 9.667], [9.755, 5.283, 1.428], [9.41, 7.534, 6.078], [7.128, 6.833, 4.251], [2.1, 4.047, 9.109], [7.492, 4.038, 1.121], [0.577, 3.411, 4.529], [0.204, 5.586, 5.894], [0.357, 10.556, 0.26], [7.309, 6.382, 7.858], [4.376, 10.508, 3.299], [5.056, 8.153, 5.145], [8.557, 10.053, 0.796], [4.755, 3.263, 0.595], [5.382, 5.408, 5.998], [3.076, 2.177, 1.928], [3.429, 9.814, 5.837], [10.167, 6.526, 8.4], [3.715, 8.318, 0.083], [3.188, 5.892, 10.338], [9.381, 2.064, 10.854], [9.026, 10.161, 5.296], [5.156, 10.659, 8.699], [2.038, 7.238, 1.444], [4.482, 8.014, 8.186], [10.653, 1.188, 8.609], [2.098, 0.817, 4.121], [8.131, 1.373, 7.778], [4.574, 7.545, 2.72], [9.579, 7.973, 3.627], [7.97, 4.124, 6.272], [3.234, 1.839, 6.641], [3.495, 3.631, 4.2], [9.072, 4.9, 3.976], [3.304, 1.968, 9.566], [5.589, 0.106, 0.825], [3.205, 6.516, 4.558], [1.107, 2.427, 0.047], [7.241, 8.633, 6.613], [7.612, 3.91, 8.971], [5.063, 4.63, 8.744], [7.879, 7.264, 1.599], [8.284, 7.968, 9.848], [10.425, 4.229, 9.781], [1.112, 4.724, 0.953], [5.63, 2.029, 3.238]], "Ta": [[1.684, 9.037, 0.622], [10.837, 7.27, 4.837], [8.783, 7.665, 8.039], [4.555, 3.433, 2.699], [6.571, 4.756, 7.357], [4.677, 0.661, 10.23], [2.295, 0.32, 6.33], [3.038, 7.423, 9.19], [8.063, 8.627, 4.779], [9.545, 0.665, 1.387], [4.132, 6.668, 1.097], [9.696, 3.883, 5.412]], "Ti": [[6.28, 1.289, 7.719], [5.355, 6.381, 4.462], [2.983, 0.399, 2.556], [8.877, 8.292, 0.578], [10.461, 3.624, 0.696], [0.422, 6.267, 1.681]], "Zr": [[5.318, 9.255, 6.824], [9.609, 0.16, 6.967], [7.811, 5.477, 2.486]]}}, "structure_relaxed_by_dft": {"cubic_cell_side_angstrom": 10.911, "positions_angstrom": {"Hf": [[0.105, 1.463, 4.01], [3.278, 8.534, 4.113], [6.254, 4.088, 10.518], [2.063, 4.828, 4.775], [3.597, 3.407, 7.854], [6.307, 0.236, 2.656], [2.689, 3.704, 0.139], [9.309, 2.778, 8.913], [0.644, 5.07, 8.043], [1.313, 0.816, 9.794]], "O": [[5.685, 5.932, 0.363], [10.738, 7.962, 0.859], [0.729, 6.056, 3.475], [8.046, 1.151, 2.343], [10.531, 10.862, 2.808], [6.018, 0.19, 6.337], [9.537, 9.447, 7.967], [1.945, 6.635, 7.916], [5.768, 4.936, 3.153], [1.615, 8.6, 9.663], [3.43, 4.957, 1.819], [2.054, 10.795, 8.092], [10.459, 2.42, 2.188], [10.336, 3.574, 7.277], [1.308, 8.454, 4.931], [9.377, 2.058, 5.085], [2.344, 4.391, 6.674], [2.881, 10.809, 0.155], [2.215, 9.55, 2.449], [0.425, 0.577, 5.951], [5.608, 2.86, 7.086], [7.002, 9.552, 3.582], [5.955, 1.959, 9.648], [9.734, 5.286, 1.419], [9.394, 7.508, 6.065], [7.119, 6.821, 4.242], [2.085, 4.038, 9.098], [7.471, 4.015, 1.133], [0.586, 3.397, 4.51], [0.194, 5.561, 5.878], [0.354, 10.548, 0.249], [7.282, 6.393, 7.849], [4.376, 10.491, 3.314], [5.058, 8.139, 5.137], [8.548, 10.037, 0.78], [4.731, 3.234, 0.606], [5.344, 5.397, 6.003], [3.056, 2.158, 1.94], [3.439, 9.792, 5.833], [10.153, 6.519, 8.387], [3.714, 8.304, 0.078], [3.176, 5.872, 10.327], [9.347, 2.072, 10.84], [9.039, 10.14, 5.268], [5.15, 10.642, 8.672], [2.039, 7.216, 1.433], [4.491, 8.002, 8.174], [10.632, 1.2, 8.594], [2.092, 0.789, 4.144], [8.112, 1.389, 7.773], [4.553, 7.537, 2.724], [9.573, 7.951, 3.602], [7.967, 4.154, 6.262], [3.248, 1.821, 6.649], [3.492, 3.599, 4.204], [9.07, 4.912, 3.96], [3.291, 1.97, 9.542], [5.588, 0.101, 0.819], [3.21, 6.499, 4.557], [1.095, 2.424, 0.053], [7.243, 8.624, 6.603], [7.602, 3.92, 8.962], [5.044, 4.62, 8.742], [7.847, 7.269, 1.597], [8.254, 7.966, 9.831], [10.408, 4.23, 9.771], [1.105, 4.724, 0.949], [5.637, 2.022, 3.237]], "Ta": [[1.68, 9.024, 0.609], [10.831, 7.256, 4.826], [8.769, 7.668, 8.021], [4.561, 3.428, 2.699], [6.556, 4.762, 7.354], [4.662, 0.655, 10.21], [2.295, 0.314, 6.312], [3.042, 7.401, 9.168], [8.058, 8.595, 4.763], [9.541, 0.663, 1.374], [4.123, 6.65, 1.101], [9.689, 3.896, 5.406]], "Ti": [[6.265, 1.306, 7.7], [5.332, 6.368, 4.47], [2.975, 0.403, 2.572], [8.862, 8.276, 0.57], [10.439, 3.613, 0.703], [0.416, 6.267, 1.674]], "Zr": [[5.316, 9.248, 6.817], [9.573, 0.176, 6.94], [7.795, 5.481, 2.482]]}}, "run_times": ["melt and quench on the learned potential PET-MAD-S 1.6 (with VASP's single points, to correct its pressure), 6 runs (96 to 102 atoms): 9,287 to 11,154 s each on 4 vCPUs (AMD EPYC).", "r²SCAN+rVV10 relaxation in VASP, 6 runs (96 to 102 atoms): 409 to 2,057 s each on 16 vCPUs (AMD EPYC, Intel Xeon).", "r²SCAN response to a field in VASP, 4 runs (99 to 102 atoms): 2,194 to 2,755 s each on 16 vCPUs (AMD EPYC, Intel Xeon).", "r²SCAN+rVV10 force constants in VASP, 4 runs (99 to 102 atoms): 931 to 1,321 s each on 16 vCPUs (AMD EPYC, Intel Xeon).", "r²SCAN+rVV10 elastic constants in VASP, 5 runs (99 to 102 atoms): 1,174 to 2,902 s each on 16 vCPUs (AMD EPYC, Intel Xeon).", "HSE06 levels in VASP, 4 runs (99 to 102 atoms): 168 to 408 s each on 16 vCPUs (AMD EPYC, Intel Xeon).", "r²SCAN optical spectrum in VASP, 4 runs (99 to 102 atoms): 608 to 1,154 s each on 16 vCPUs (AMD EPYC, Intel Xeon).", "r²SCAN+rVV10 elastic constants in VASP, with no result: 919 s on 16 vCPUs (Intel Xeon)."]}